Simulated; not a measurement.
{"formula": "K2MgMo2O8·2H2O", "space_group": "P-1", "property": "infrared spectrum", "method": {"name": "r²SCAN, from the harmonic vibrations at Γ and the Born charges", "program": "dft", "known_error": "In our tests of r²SCAN on 200 measured infrared and Raman lines of 41 crystals, half of the frequencies were within 1.6% and nine in ten within 7%, soft ones worst, but no intensity was compared with a measurement."}, "notes": ["By symmetry, the optical modes are 27Ag, seen in Raman spectra alone; and 27Au, seen in infrared spectra alone.", "Only a few kinds of bond are examined in naming a mode's motion, so it may also stretch others.", "The lines are at their harmonic, transverse frequencies. Stability away from Γ wasn't calculated. Intensities are areas, averaged over directions and for a mole of the formula as it's written. A relative one has the largest as 100, and is null where symmetry forbids the line. Only the main shares of the kinetic energy are given.", "Harmonic stretches of bonds to H lie several per cent above the real ones.", "The remaining notes are on the crystal's structure and ground state.", "In a wide-gap oxide of Ti, V, Nb, Ta, Mo or W, the gap in r²SCAN is typically 0 to 15% below the measured edge of absorption, by our tests."], "caution": "The crystal's structure or ground state is in some doubt; see the notes after the results.", "structure": {"cell": {"a": 5.862, "b": 6.486, "c": 7.7, "alpha": 110.9, "beta": 96.28, "gamma": 109.25}, "sites": [["K", "2i", 0.3383, 0.7108, 0.2425], ["Mg", "1a", 0, 0, 0], ["Mo", "2i", 0.3281, 0.6634, 0.7619], ["O", "2i", 0.0515, 0.986, 0.2672], ["O", "2i", 0.1007, 0.7055, 0.8917], ["O", "2i", 0.2378, 0.3507, 0.6255], ["O", "2i", 0.3547, 0.8128, 0.613], ["O", "2i", 0.3783, 0.2318, 0.0722], ["H", "2i", 0.0745, 0.1317, 0.7041], ["H", "2i", 0.123, 0.1314, 0.389]], "relaxed_in": "r²SCAN", "starting_structure": "a calculated one from the Materials Project"}, "values": {"infrared_active_lines": 27, "strongest_line_cm-1": 3425, "its_intensity_km_per_mol": 4722, "total_intensity_km_per_mol": 15903, "highest_polar_longitudinal_frequency_cm-1": 3481, "lines": [{"frequency_cm-1": 58, "symmetry": "Ag", "relative_intensity": null, "raman_active": true, "kinetic_energy": "Mo 45%, O 34%, K 21%"}, {"frequency_cm-1": 64, "symmetry": "Ag", "relative_intensity": null, "raman_active": true, "kinetic_energy": "O 45%, Mo 32%, K 23%"}, {"frequency_cm-1": 75, "symmetry": "Ag", "relative_intensity": null, "raman_active": true, "kinetic_energy": "Mo 44%, O 34%, K 22%"}, {"frequency_cm-1": 108, "symmetry": "Au", "relative_intensity": 0, "raman_active": false, "kinetic_energy": "K 53%, O 38%"}, {"frequency_cm-1": 116, "symmetry": "Ag", "relative_intensity": null, "raman_active": true, "kinetic_energy": "K 51%, O 44%"}, {"frequency_cm-1": 123, "symmetry": "Au", "relative_intensity": 0, "raman_active": false, "kinetic_energy": "K 62%, O 28%"}, {"frequency_cm-1": 124, "symmetry": "Ag", "relative_intensity": null, "raman_active": true, "kinetic_energy": "O 51%, K 33%, Mo 16%"}, {"frequency_cm-1": 130, "symmetry": "Au", "relative_intensity": 0, "raman_active": false, "kinetic_energy": "O 74%, K 19%"}, {"frequency_cm-1": 140, "symmetry": "Au", "relative_intensity": 2, "raman_active": false, "kinetic_energy": "K 53%, O 36%"}, {"frequency_cm-1": 146, "symmetry": "Ag", "relative_intensity": null, "raman_active": true, "kinetic_energy": "K 66%, O 18%, Mo 15%"}, {"frequency_cm-1": 154, "symmetry": "Au", "relative_intensity": 1, "raman_active": false, "kinetic_energy": "O 60%, K 22%"}, {"frequency_cm-1": 155, "symmetry": "Ag", "relative_intensity": null, "raman_active": true, "kinetic_energy": "O 47%, K 39%"}, {"frequency_cm-1": 165, "symmetry": "Ag", "relative_intensity": null, "raman_active": true, "kinetic_energy": "O 77%, K 17%"}, {"frequency_cm-1": 184, "symmetry": "Ag", "relative_intensity": null, "raman_active": true, "kinetic_energy": "O 72%"}, {"frequency_cm-1": 187, "symmetry": "Au", "relative_intensity": 1, "raman_active": false, "kinetic_energy": "O 65%, K 24%"}, {"frequency_cm-1": 189, "symmetry": "Au", "relative_intensity": 2, "raman_active": false, "kinetic_energy": "O 42%, Mg 29%, Mo 15%"}, {"frequency_cm-1": 207, "symmetry": "Ag", "relative_intensity": null, "raman_active": true, "kinetic_energy": "O 84%", "motion": "shifts H₂O groups"}, {"frequency_cm-1": 218, "symmetry": "Au", "relative_intensity": 2, "raman_active": false, "kinetic_energy": "O 88%", "motion": "shifts H₂O groups"}, {"frequency_cm-1": 232, "symmetry": "Ag", "relative_intensity": null, "raman_active": true, "kinetic_energy": "O 82%", "motion": "shifts H₂O groups"}, {"frequency_cm-1": 240, "symmetry": "Au", "relative_intensity": 3, "raman_active": false, "kinetic_energy": "O 77%", "motion": "shifts H₂O groups"}, {"frequency_cm-1": 277, "symmetry": "Au", "relative_intensity": 0, "raman_active": false, "kinetic_energy": "O 44%, Mg 43%"}, {"frequency_cm-1": 290, "symmetry": "Au", "relative_intensity": 9, "raman_active": false, "kinetic_energy": "Mg 69%, O 28%"}, {"frequency_cm-1": 309, "symmetry": "Au", "relative_intensity": 4, "raman_active": false, "kinetic_energy": "O 84%"}, {"frequency_cm-1": 321, "symmetry": "Ag", "relative_intensity": null, "raman_active": true, "kinetic_energy": "O 86%"}, {"frequency_cm-1": 326, "symmetry": "Ag", "relative_intensity": null, "raman_active": true, "kinetic_energy": "O 98%"}, {"frequency_cm-1": 329, "symmetry": "Ag", "relative_intensity": null, "raman_active": true, "kinetic_energy": "O 97%"}, {"frequency_cm-1": 332, "symmetry": "Au", "relative_intensity": 3, "raman_active": false, "kinetic_energy": "O 84%"}, {"frequency_cm-1": 342, "symmetry": "Au", "relative_intensity": 2, "raman_active": false, "kinetic_energy": "O 78%"}, {"frequency_cm-1": 345, "symmetry": "Ag", "relative_intensity": null, "raman_active": true, "kinetic_energy": "O 87%"}, {"frequency_cm-1": 365, "symmetry": "Ag", "relative_intensity": null, "raman_active": true, "kinetic_energy": "O 83%"}, {"frequency_cm-1": 365, "symmetry": "Au", "relative_intensity": 2, "raman_active": false, "kinetic_energy": "O 77%"}, {"frequency_cm-1": 381, "symmetry": "Au", "relative_intensity": 4, "raman_active": false, "kinetic_energy": "O 70%, Mg 24%"}, {"frequency_cm-1": 388, "symmetry": "Ag", "relative_intensity": null, "raman_active": true, "kinetic_energy": "O 90%"}, {"frequency_cm-1": 451, "symmetry": "Au", "relative_intensity": 0, "raman_active": false, "kinetic_energy": "O 51%, Mg 44%"}, {"frequency_cm-1": 628, "symmetry": "Au", "relative_intensity": 6, "raman_active": false, "kinetic_energy": "H 96%", "motion": "turns H₂O groups"}, {"frequency_cm-1": 638, "symmetry": "Ag", "relative_intensity": null, "raman_active": true, "kinetic_energy": "H 92%", "motion": "turns H₂O groups"}, {"frequency_cm-1": 700, "symmetry": "Ag", "relative_intensity": null, "raman_active": true, "kinetic_energy": "H 91%", "motion": "turns H₂O groups"}, {"frequency_cm-1": 732, "symmetry": "Au", "relative_intensity": 24, "raman_active": false, "kinetic_energy": "H 85%", "motion": "turns H₂O groups"}, {"frequency_cm-1": 746, "symmetry": "Ag", "relative_intensity": null, "raman_active": true, "kinetic_energy": "H 89%", "motion": "turns H₂O groups"}, {"frequency_cm-1": 797, "symmetry": "Au", "relative_intensity": 7, "raman_active": false, "kinetic_energy": "H 94%", "motion": "turns H₂O groups"}, {"frequency_cm-1": 809, "symmetry": "Ag", "relative_intensity": null, "raman_active": true, "kinetic_energy": "O 75%, Mo 20%", "motion": "stretches Mo–O"}, {"frequency_cm-1": 820, "symmetry": "Au", "relative_intensity": 41, "raman_active": false, "kinetic_energy": "O 79%, Mo 19%", "motion": "stretches Mo–O"}, {"frequency_cm-1": 821, "symmetry": "Au", "relative_intensity": 28, "raman_active": false, "kinetic_energy": "O 77%, Mo 20%", "motion": "stretches Mo–O"}, {"frequency_cm-1": 841, "symmetry": "Ag", "relative_intensity": null, "raman_active": true, "kinetic_energy": "O 74%, Mo 19%", "motion": "stretches Mo–O"}, {"frequency_cm-1": 881, "symmetry": "Au", "relative_intensity": 15, "raman_active": false, "kinetic_energy": "O 79%", "motion": "stretches Mo–O"}, {"frequency_cm-1": 883, "symmetry": "Ag", "relative_intensity": null, "raman_active": true, "kinetic_energy": "O 85%", "motion": "stretches Mo–O"}, {"frequency_cm-1": 938, "symmetry": "Au", "relative_intensity": 6, "raman_active": false, "kinetic_energy": "O 93%", "motion": "stretches Mo–O"}, {"frequency_cm-1": 939, "symmetry": "Ag", "relative_intensity": null, "raman_active": true, "kinetic_energy": "O 94%", "motion": "stretches Mo–O"}, {"frequency_cm-1": 1666, "symmetry": "Au", "relative_intensity": 6, "raman_active": false, "kinetic_energy": "H 93%", "motion": "bends H₂O groups"}, {"frequency_cm-1": 1722, "symmetry": "Ag", "relative_intensity": null, "raman_active": true, "kinetic_energy": "H 94%", "motion": "bends H₂O groups"}, {"frequency_cm-1": 3357, "symmetry": "Ag", "relative_intensity": null, "raman_active": true, "kinetic_energy": "H 93%", "motion": "stretches O–H"}, {"frequency_cm-1": 3370, "symmetry": "Au", "relative_intensity": 64, "raman_active": false, "kinetic_energy": "H 95%", "motion": "stretches O–H"}, {"frequency_cm-1": 3414, "symmetry": "Ag", "relative_intensity": null, "raman_active": true, "kinetic_energy": "H 95%", "motion": "stretches O–H"}, {"frequency_cm-1": 3425, "symmetry": "Au", "relative_intensity": 100, "raman_active": false, "kinetic_energy": "H 93%", "motion": "stretches O–H"}]}, "ground_state": {"method": "r²SCAN", "program": "dft", "energy_above_hull_meV_per_atom": 0, "magnetic_order": "none"}, "notes_on_the_results": {"notes": ["The Born charges, as means over directions and each element's atoms, are 1.23 for K, 2.43 for Mg, 3.45 for Mo, −1.46 for O and 0.70 for H. A line's dipole needn't follow from the mean Born charges, since their principal values run from 1.71 to 3.10 for Mg, from −3.13 to −0.63 for O and from 0.24 to 1.47 for H.", "The remaining notes are on the crystal's structure and ground state.", "Learned potentials relaxed some other structures of this formula and put them higher, and DFT didn't calculate them, so one may still be lower."]}, "run_times": {"this_property": ["r²SCAN DFPT Γ-point phonons, permittivity and Born charges with their ground state (19 atoms, 48 k-points, further k-points of its own for the field's response): 37 s on 16 vCPUs (AMD EPYC)."]}}